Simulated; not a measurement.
{"material": "amorphous SiO₂/largely crystalline HfO₂ with an oxide layer of 75% Sn and 25% Na", "family": "dipole layers between amorphous silica and largely crystalline hafnia", "design": {"dopant": "Na", "codopant": "Sn", "share": 75}, "added_cations_1e14_per_cm2": {"Na": 1.81, "Sn": 5.44}, "method": "Learned potentials made this structure. NEP89 quenched the two films, and PET-MAD relaxed them, and then, with every mass set to 25 u, melted the middle of the stack at 5000 K, held it at 3200 K for 4.5 ps, cooled it to 1400 K in 9 ps and then to 100 K, and relaxed it. r²SCAN at 500 eV (PAW, Γ point, dipole correction) then relaxed it for up to 12 steps, towards 0.12 eV/Å. Atoms tagged 0 stayed where the potentials put them, and those tagged 2 moved as one body. The undoped stacks' and crystalline oxides' values were calculated beforehand in the DFT code, with the same PAW files. A threshold shift is the vacuum step of a blank, which is the same stack with a layer of HfO₂, less this stack's.", "check_against_measurements": "This method missed its check: for six elements, differences between mean shifts were 0.32 V off, where 0.25 was allowed and predicting no change gives 0.44. That supports a large change's direction, and not its size. The other quantities are unchecked. No measured shift was compared for Na. No measured shift was compared for Sn.", "limits": "There is no silicon channel, gate metal or fixed charge, and the layer was put at the interface by hand. The potentials have no explicit long-range electrostatics. PET-MAD's energies favour large dipoles more than r²SCAN's do, so it probably exaggerates differences between layers. The slab's free faces can set its gap. The melt's height is fixed by an assumed volume for each oxide, which the added thickness mostly repeats.", "note": "This is one small glass. Its step scatters from glass to glass by 0.6 to 1.2 V, depending on the layer, so only the mean of many is a prediction. A state's shares are as the DFT code divides it among the atoms, and another division would give other shares.", "zero_of_the_shifts": "The blank only adds HfO₂ to HfO₂, which should shift nothing, yet its vacuum step lies 0.26 ± 0.05 V from that of the stack with no layer, for an unknown cause. So the zero of these shifts is unsure by about that much, and those from the blank were mostly more negative than the measured ones.", "threshold_shift_of_all_cells_V": {"mean": -0.454, "standard_error": 0.077, "cells": 123, "mean_from_the_stack_with_no_layer": -0.196}, "r2SCAN": {"vacuum_step_hafnia_less_silica_eV": -0.788, "slab_gap_eV": 2.27, "highest_filled_state_shares": {"O": 0.94, "Si": 0.0, "Hf": 0.05, "Sn": 0.0, "Na": 0.0}, "lowest_empty_state_shares": {"O": 0.57, "Si": 0.02, "Hf": 0.04, "Sn": 0.36, "Na": 0.02}, "threshold_shift_V": -0.805, "largest_force_left_eV_per_angstrom": 0.118, "dopants": {"Na": {"effective_coordination_number": 5.38, "oxygen_bond_angstrom": 2.433, "share_of_its_oxygens_on_Si": 0.33, "share_of_its_oxygens_on_Hf": 0.67}, "Sn": {"effective_coordination_number": 4.59, "oxygen_bond_angstrom": 2.007, "share_of_its_oxygens_on_Si": 0.25, "share_of_its_oxygens_on_Hf": 0.67}}, "Si_O_Si_bridges": 45, "oxygens_on_one_Si": 6, "O_O_bonds": 0}, "structure_from_the_learned_potentials": {"cell_angstrom": [10.5, 10.5, 29.0], "elements": "O O O Si O O Si O O Si Si Si O O Si Si O Si O Si O Si Si Si O O Si O Si O O O Si Si O O Si O O Si O O Si O O O O O O O O O O Si O Si Si O O Si O O O O O O O O Si O O O O O O O Hf Hf Hf Hf Hf Hf O Hf O Hf O O O O Hf O Hf O O O Hf O O Hf O O O O O O Hf Hf O O O O Hf Hf O O O O O O O O O O Hf O O O O O Hf Hf Hf Hf O Hf O Hf O O O O O Hf O O O Sn Sn O Na Sn O Sn O O Na O O O Sn O O Sn O", "tags": "100100001000001110111101111100100010100001000010111100110001100001110101211222212111111212221122221122111111212121212111212221212211222212121221111111111111111111111", "positions_angstrom": [[1.111, 10.414, 12.956], [1.394, 6.51, 7.429], [8.62, 4.161, 5.172], [0.639, 6.657, 10.964], [8.257, 10.079, 8.711], [5.277, 7.773, 5.644], [3.845, 8.242, 6.211], [9.301, 0.424, 6.61], [4.932, 8.3, 10.27], [4.896, 7.31, 8.922], [1.675, 0.043, 8.797], [8.517, 4.153, 8.3], [9.757, 8.275, 7.343], [2.667, 0.768, 7.76], [8.498, 9.999, 10.337], [7.089, 2.26, 11.006], [2.95, 2.854, 15.28], [6.628, 7.547, 6.497], [4.343, 5.911, 9.545], [3.459, 9.065, 14.406], [4.094, 2.053, 9.955], [7.662, 7.628, 12.214], [4.367, 3.67, 6.214], [4.757, 8.092, 11.904], [10.019, 10.109, 10.82], [8.351, 4.739, 14.401], [8.541, 4.993, 11.211], [0.989, 8.084, 11.676], [2.022, 5.938, 6.046], [6.277, 7.185, 8.064], [8.01, 8.554, 10.92], [3.202, 4.806, 6.08], [3.911, 0.792, 6.75], [8.727, 9.536, 7.261], [6.548, 2.643, 9.515], [3.847, 7.892, 7.815], [0.948, 9.753, 11.511], [3.892, 2.138, 5.792], [4.679, 3.568, 7.804], [0.535, 7.675, 8.15], [0.061, 2.708, 6.34], [8.087, 3.448, 11.606], [7.195, 4.681, 5.842], [7.486, 8.92, 6.43], [1.434, 8.998, 8.393], [0.747, 5.16, 5.33], [8.761, 7.66, 13.39], [3.81, 9.864, 5.969], [0.012, 7.035, 9.53], [7.714, 0.778, 10.997], [6.191, 8.139, 12.652], [3.172, 0.05, 14.977], [7.202, 4.192, 7.38], [10.064, 4.243, 5.991], [7.439, 6.03, 11.81], [3.586, 5.589, 10.96], [5.148, 2.332, 8.732], [7.341, 6.294, 5.781], [0.371, 0.977, 8.596], [4.177, 2.529, 11.513], [2.004, 10.382, 10.396], [2.702, 7.331, 5.457], [9.688, 4.899, 7.443], [8.979, 2.593, 8.416], [5.714, 4.137, 5.364], [4.153, 6.596, 12.098], [4.008, 4.147, 11.505], [8.387, 5.005, 9.626], [9.943, 1.676, 7.465], [4.671, 6.92, 18.041], [5.21, 1.019, 7.746], [3.781, 9.06, 12.784], [9.995, 0.884, 23.828], [4.371, 1.817, 17.805], [9.78, 1.927, 19.442], [1.245, 3.277, 21.812], [2.998, 4.694, 22.294], [1.245, 2.032, 23.4], [8.251, 7.276, 23.403], [9.865, 5.794, 18.371], [6.497, 4.696, 22.293], [8.147, 3.037, 19.75], [8.192, 6.913, 18.251], [8.302, 8.558, 19.666], [1.597, 9.249, 17.945], [8.02, 3.785, 16.169], [9.988, 7.175, 19.898], [8.257, 8.526, 21.821], [6.458, 4.462, 20.202], [1.247, 5.805, 22.013], [9.998, 9.941, 22.306], [1.249, 8.526, 21.82], [1.226, 2.918, 19.559], [5.766, 2.311, 11.981], [10.001, 8.573, 23.783], [2.997, 8.575, 23.776], [8.246, 2.03, 23.398], [2.995, 3.327, 23.768], [6.409, 7.214, 19.938], [2.967, 5.654, 18.568], [9.996, 3.326, 23.774], [4.746, 0.556, 22.01], [10.106, 9.629, 20.213], [10.069, 4.433, 19.95], [6.514, 9.656, 20.195], [4.56, 9.638, 18.136], [4.788, 8.445, 19.707], [1.284, 4.123, 15.696], [4.748, 5.809, 22.005], [3.156, 1.887, 12.518], [6.494, 3.326, 23.764], [2.959, 4.402, 20.148], [2.995, 9.943, 22.302], [2.996, 0.338, 18.475], [3.002, 6.132, 23.822], [6.522, 1.96, 19.557], [8.249, 0.553, 22.014], [6.17, 3.17, 15.539], [6.465, 5.752, 16.394], [2.933, 9.714, 20.18], [2.996, 0.886, 23.824], [10.002, 5.632, 11.646], [1.244, 0.554, 22.015], [4.744, 3.282, 21.81], [6.496, 9.944, 22.302], [0.571, 2.601, 14.649], [6.498, 6.132, 23.821], [1.255, 1.417, 18.066], [8.252, 3.277, 21.812], [8.249, 5.806, 22.01], [6.494, 5.8, 18.586], [4.768, 2.914, 19.727], [4.745, 2.032, 23.394], [4.75, 7.279, 23.4], [9.997, 6.131, 23.826], [9.998, 4.692, 22.298], [7.988, 4.352, 18.169], [1.248, 7.278, 23.404], [8.526, 9.835, 18.118], [6.499, 8.574, 23.774], [9.956, 4.679, 16.54], [4.748, 8.531, 21.818], [6.494, 0.886, 23.822], [1.195, 8.244, 19.741], [4.802, 4.334, 18.228], [1.231, 6.635, 18.132], [0.933, 5.508, 14.349], [9.851, 0.74, 17.669], [1.982, 1.368, 14.038], [1.707, 4.039, 17.908], [6.452, 0.375, 17.901], [9.62, 6.233, 14.509], [0.062, 10.492, 15.921], [4.458, 3.28, 16.451], [3.016, 7.17, 19.923], [2.234, 8.107, 14.921], [6.413, 4.143, 13.355], [3.413, 5.266, 16.214], [2.993, 1.852, 19.926], [1.988, 5.773, 10.814], [4.802, 6.714, 16.046], [4.795, 8.393, 15.112], [9.926, 7.376, 16.109], [0.827, 8.729, 16.158], [8.575, 2.039, 16.846]]}, "structure_after_r2SCAN": {"cell_angstrom": [10.5, 10.5, 29.0], "elements": "O O O Si O O Si O O Si Si Si O O Si Si O Si O Si O Si Si Si O O Si O Si O O O Si Si O O Si O O Si O O Si O O O O O O O O O O Si O Si Si O O Si O O O O O O O O Si O O O O O O O Hf Hf Hf Hf Hf Hf O Hf O Hf O O O O Hf O Hf O O O Hf O O Hf O O O O O O Hf Hf O O O O Hf Hf O O O O O O O O O O Hf O O O O O Hf Hf Hf Hf O Hf O Hf O O O O O Hf O O O Sn Sn O Na Sn O Sn O O Na O O O Sn O O Sn O", "tags": "100100001000001110111101111100100010100001000010111100110001100001110101211222212111111212221122221122111111212121212111212221212211222212121221111111111111111111111", "positions_angstrom": [[1.139, 10.356, 12.944], [1.394, 6.51, 7.429], [8.62, 4.161, 5.172], [0.648, 6.632, 10.952], [8.257, 10.079, 8.711], [5.277, 7.773, 5.644], [3.845, 8.242, 6.211], [9.301, 0.424, 6.61], [4.949, 8.354, 10.2], [4.896, 7.31, 8.922], [1.675, 0.043, 8.797], [8.517, 4.153, 8.3], [9.757, 8.275, 7.343], [2.667, 0.768, 7.76], [8.471, 10.014, 10.322], [7.032, 2.243, 11.029], [3.022, 3.12, 14.928], [6.628, 7.547, 6.497], [4.345, 5.932, 9.574], [3.732, 9.427, 14.222], [4.049, 2.137, 9.922], [7.628, 7.655, 12.065], [4.367, 3.67, 6.214], [4.76, 8.184, 11.813], [9.989, 10.052, 10.834], [8.506, 4.93, 13.879], [8.526, 4.974, 11.248], [1.021, 8.06, 11.652], [2.022, 5.938, 6.046], [6.277, 7.185, 8.064], [7.884, 8.575, 10.766], [3.202, 4.806, 6.08], [3.911, 0.792, 6.75], [8.727, 9.536, 7.261], [6.54, 2.615, 9.519], [3.847, 7.892, 7.815], [0.939, 9.72, 11.489], [3.892, 2.138, 5.792], [4.679, 3.568, 7.804], [0.535, 7.675, 8.15], [0.061, 2.708, 6.34], [8.007, 3.443, 11.619], [7.195, 4.681, 5.842], [7.486, 8.92, 6.43], [1.434, 8.998, 8.393], [0.747, 5.16, 5.33], [8.798, 7.807, 13.137], [3.81, 9.864, 5.969], [0.019, 7.027, 9.524], [7.708, 0.782, 11.018], [6.171, 8.097, 12.596], [3.286, 0.356, 14.81], [7.202, 4.192, 7.38], [10.064, 4.243, 5.991], [7.393, 6.069, 11.669], [3.573, 5.63, 10.983], [5.148, 2.332, 8.732], [7.341, 6.294, 5.781], [0.371, 0.977, 8.596], [4.112, 2.57, 11.492], [1.986, 10.376, 10.39], [2.702, 7.331, 5.457], [9.688, 4.899, 7.443], [8.979, 2.593, 8.416], [5.714, 4.137, 5.364], [4.058, 6.733, 12.074], [4.074, 4.219, 11.569], [8.421, 4.954, 9.65], [9.943, 1.676, 7.465], [4.838, 7.262, 17.522], [5.21, 1.019, 7.746], [3.911, 9.327, 12.587], [10.173, 1.264, 23.294], [4.574, 2.16, 17.321], [9.97, 2.302, 18.925], [1.424, 3.657, 21.278], [3.176, 5.074, 21.76], [1.423, 2.412, 22.866], [8.429, 7.656, 22.869], [10.054, 6.166, 17.879], [6.676, 5.075, 21.759], [8.321, 3.395, 19.234], [8.37, 7.252, 17.724], [8.472, 8.913, 19.126], [1.708, 9.678, 17.464], [8.165, 4.029, 15.654], [10.158, 7.548, 19.383], [8.435, 8.906, 21.287], [6.643, 4.822, 19.663], [1.425, 6.185, 21.479], [10.176, 10.32, 21.772], [1.427, 8.906, 21.286], [1.406, 3.3, 19.067], [5.684, 2.27, 11.967], [10.179, 8.952, 23.249], [3.175, 8.954, 23.242], [8.425, 2.409, 22.864], [3.173, 3.707, 23.234], [6.579, 7.562, 19.394], [3.131, 6.044, 18.061], [10.174, 3.705, 23.24], [4.924, 0.936, 21.476], [10.276, 10.018, 19.671], [10.23, 4.806, 19.449], [6.712, 10.016, 19.634], [4.727, 9.992, 17.62], [4.966, 8.805, 19.176], [1.476, 4.488, 15.244], [4.927, 6.189, 21.471], [2.967, 1.956, 12.367], [6.672, 3.706, 23.23], [3.12, 4.777, 19.616], [3.173, 10.322, 21.768], [3.181, 0.706, 17.944], [3.18, 6.512, 23.288], [6.71, 2.313, 19.035], [8.427, 0.932, 21.48], [6.304, 3.432, 15.093], [6.613, 6.074, 15.844], [3.108, 10.089, 19.649], [3.174, 1.266, 23.29], [9.99, 5.642, 11.631], [1.422, 0.934, 21.481], [4.922, 3.662, 21.276], [6.674, 10.323, 21.768], [0.604, 2.976, 14.32], [6.676, 6.512, 23.287], [1.452, 1.842, 17.535], [8.43, 3.657, 21.278], [8.427, 6.185, 21.476], [6.673, 6.146, 18.041], [4.957, 3.263, 19.214], [4.923, 2.412, 22.86], [4.928, 7.658, 22.866], [10.175, 6.51, 23.292], [10.176, 5.072, 21.764], [8.159, 4.671, 17.625], [1.426, 7.657, 22.87], [8.796, 10.134, 17.53], [6.678, 8.954, 23.24], [10.06, 5.139, 15.98], [4.926, 8.911, 21.284], [6.672, 1.266, 23.288], [1.365, 8.629, 19.23], [4.959, 4.683, 17.716], [1.405, 7.053, 17.609], [1.138, 5.888, 13.909], [10.095, 1.078, 17.198], [1.83, 1.482, 13.966], [1.783, 4.479, 17.416], [6.66, 0.708, 17.324], [9.772, 6.436, 14.197], [0.452, 10.899, 15.401], [4.589, 3.614, 15.976], [3.184, 7.54, 19.407], [2.663, 8.307, 14.792], [6.242, 4.483, 13.047], [3.602, 5.581, 15.68], [3.17, 2.227, 19.404], [1.978, 5.72, 10.788], [4.959, 7.072, 15.528], [5.134, 8.879, 14.879], [10.09, 7.786, 15.649], [1.054, 9.033, 15.681], [8.787, 2.317, 16.335]]}, "run_times": ["melt and quench of 2 cells with the learned potential PET-MAD, 64 runs (165 atoms): 2,116 to 9,102 s each on 4 vCPUs (AMD EPYC, Intel Xeon).", "r²SCAN relaxation, 128 runs (165 atoms): 138 to 1,027 s each on 16 vCPUs (AMD EPYC, Intel Xeon).", "HSE06 single point, 4 runs (165 atoms): 750 to 912 s each on 16 vCPUs (Intel Xeon)."]}